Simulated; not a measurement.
{"formula": "CaZnGe2O6", "space_group": "C2/c", "property": "point defect", "of": {"defect": "Ge on Zn's site"}, "method": {"name": "r²SCAN supercell at one k-point, searched from several starting structures in PBEsol, corrected for its size, and set against HSE06's band edges", "program": "VASP 6.6.1, with our DFT code for the band edges and the permittivity, and pydefect 0.10.1 for the correction"}, "notes": ["Charges from +2 to 0 were calculated, in a supercell of 80 atoms whose images lie 10.2 Å apart. There, at one mean-value k-point, away from Γ, VASP relaxed eleven defect structures with PBEsol, and then, with r²SCAN, the best at each charge that the defect held. A relaxation stops, often at its first step in the second functional, once it is predicted to gain under 4 meV more in the first or 8 meV in the second, and that gain is counted. One that runs out of steps may have up to 50 meV left. The size correction (after Kumagai and Oba) uses a static permittivity of 9.9 to 10.4 by axis.", "The remaining notes are on the crystal's structure and ground state.", "The gap in r²SCAN is typically 20 to 30% too narrow, by our tests."], "caution": "Some of these results are doubtful; see the notes after them.", "structure": {"cell": {"a": 10.173, "b": 8.958, "c": 5.434, "beta": 105.26}, "sites": [["Ca", "4e", 0, 0.1956, 0.25], ["Zn", "4e", 0, 0.5916, 0.25], ["Ge", "8f", 0.2157, 0.0986, 0.7732], ["O", "8f", 0.1085, 0.4076, 0.1343], ["O", "8f", 0.1372, 0.2631, 0.6564], ["O", "8f", 0.1413, 0.0294, 0.0153]], "relaxed_in": "r²SCAN", "starting_structure": "a measured one from the Crystallography Open Database"}, "values": {"host_band_gap_eV": 4.5, "stable_charges": null, "transition_levels": [{"charges": "+2/+1", "above_valence_band_eV": null, "below_conduction_band_eV": null}, {"charges": "+1/0", "above_valence_band_eV": null, "below_conduction_band_eV": null}], "formation_energy_with_fermi_level_at_valence_band_top_eV": {"+2": -5.25, "+1": null, "0": 1.98}, "formation_energy_with_fermi_level_in_mid_gap_eV": -0.75, "growth_for_these_energies": {"favours_the_defect": "most", "chemical_potentials_from_elements_at_0_K_eV": {"Ge": 0.0, "Zn": -0.54}, "in_equilibrium_with": ["the phases into which the crystal would decompose, in its place", "elemental Ge", "solid CaGe₂O₅ from the Materials Project", "solid CaGeO₃ from the Materials Project", "solid Zn₂GeO₄ from Alexandria"]}, "opposite_growth": {"chemical_potentials_from_elements_at_0_K_eV": {"Ge": -3.4, "Zn": -2.24}, "in_equilibrium_with": ["the phases into which the crystal would decompose, in its place", "O₂ gas at 1000 K and 1 bar", "solid CaGe₂O₅ from the Materials Project", "solid CaGeO₃ from the Materials Project", "solid Zn₂GeO₄ from Alexandria"], "adds_to_formation_energy_eV": 1.7}, "unpaired_electrons": {"+2": 0, "+1": 1, "0": 0}}, "ground_state": {"method": "r²SCAN", "program": "our DFT code", "energy_above_hull_meV_per_atom": 10, "magnetic_order": "none"}, "notes_on_the_results": {"notes": ["Aligned by the mean electrostatic potential, HSE06's valence-band top lies 0.88 eV below r²SCAN's, and its conduction-band bottom 0.34 eV above r²SCAN's, whose gap is 3.28 eV with the supercell's settings. Unless it is said below, a deep level stays put while those edges move, so its depth changes by that edge's shift.", "The charges' crossing (+2/0) lies 3.61 eV above the valence-band top.", "At a charge of +2, it has 6 O at 1.89 to 1.96 Å, where Zn had 6 O at 2.07 to 2.17 Å. At a charge of 0, it has 6 O at 2.10 to 2.36 Å, where Zn had 6 O at 2.07 to 2.17 Å. At a charge of +1 the defect has the localised electron. 34% of its orbital is on one Ge, with 28% in all on four O nearby. The Ge's 6 bonds to O, of 1.89 to 1.96 Å, lengthen by between 0.09 and 0.18 Å.", "These energies put the crystal 10 meV per atom above its competing phases of other formulas, which is within the functional's error, so it is taken as level with them, which narrows the chemical potentials' range or fixes them.", "The following capture's numbers are only for information, and aren't settled, since the energy of one of its two charges isn't. At a charge of +1 the defect can capture a hole from the valence-band top, which frees 3.49 eV. The atoms then move, by 2.0 amu^½ Å in mass-weighted distance, and give 1.25 eV to phonons, so the emission peaks at 2.24 eV. Of that relaxation, 0.35 eV is the correction for the cell's size, mostly for the ions' polarisation beyond it. The motion and its forces are only those within the cell. By the forces that set off that motion, the phonons' mean energy is 67 meV, and so the Huang–Rhys factor is 19. That makes the band 0.68 eV wide at half its height in the cold, and 0.74 eV at 300 K. The two states' parabolas cross 1.0 eV up, which is the classical barrier to capture without light. Any error in HSE06's gap passes into these energies.", "No run was made at a negative charge, since the search stops where PBEsol shows no level of the defect's own for more electrons, so such a state isn't ruled out.", "At a charge of +1 the electron is loosely trapped. In our tests such ones came out up to 1.1 eV deeper than in HSE06, so that charge's energy and levels aren't settled.", "These numbers aren't settled, and are only for information. The charges that came out stable are +2, +1 and 0. With the Fermi level at the valence-band top, the formation energy came out at −1.76 eV at a charge of +1. A localised carrier's energy is from an orbital of the distorted cell without it, and moves with its band edge from r²SCAN to HSE06. Counted from the valence-band top, the runs put the level (+2/+1) at 3.49 eV and the level (+1/0) at 3.74 eV.", "O₂ is taken as no richer than at 1000 K and 1 bar, and all else is at 0 K. With the Fermi level less than 2.63 eV above the valence-band top its energy is below zero, so it would form until it had pushed the Fermi level back.", "Only the nearest neighbours are listed, so longer bonds may be left out. HSE06 often makes so wide a gap too narrow, by a few tenths of an eV or, in the widest, by over 2 eV, so levels may lie further from one edge or both than is given, and one just inside the true gap may be missed. The edges' error also passes into the formation energies of charged states, and of those with a shallow or localised carrier."], "on_the_method": {"known_error": "This sort of defect wasn't checked systematically, but donors' levels deeper than 0.1 eV were 0.4 eV from measured ones on average, and anion vacancies' 0.6 eV; formation energies were 0.5 eV off for Schottky and Frenkel pairs, nearly all in halides, and a like calculation of neutral oxygen vacancies was 0.8 eV off."}}, "run_times": {"this_property": ["Our DFT code, r²SCAN single point (20 atoms, 45 k-points): 20 s on 4 vCPUs (Intel Xeon Platinum 8488C).", "Our DFT code, HSE06 single point with band energies (20 atoms, 30 k-points, bands at 1 k-point): 74 s on 16 vCPUs (Intel Xeon).", "Our DFT code, r²SCAN single point with band energies (20 atoms, 90 k-points, bands at 4 k-points): 11 s on 4 vCPUs (AMD EPYC).", "Our DFT code, r²SCAN DFPT Γ-point phonons, permittivity and Born charges with their ground state (20 atoms, 45 k-points, further k-points of its own for the field's response): 44 s on 16 vCPUs (AMD EPYC).", "pydefect, finite-size charge corrections, 13 runs: 2 to 5 s each on 4 vCPUs (AMD EPYC), summing to 38 s.", "Its runs, timed or not, include those on the perfect crystal, and any on an element, but not those behind its hull of competing phases."]}}